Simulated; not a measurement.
{"formula": "InTeI", "space_group": "P2_1/c", "property": "one free layer's structure and bands, and the energy to peel it off the crystal", "method": {"name": "r²SCAN+rVV10, with HSE06 for the gap that is marked so", "program": "dft", "known_error": "In our tests its exfoliation energies lay within the wide scatter of measurements for three crystals and 35% under the one measurement for a fourth, the gaps of 11 monolayers were on average a fifth narrower than tunnelling spectra give on a substrate (which itself narrows them), and the ionisation energies of three dichalcogenides were within 0.15 eV of the usual values on a substrate, so that with the narrow gaps their affinities came out 0.4 to 0.6 eV too large, while wide-gap BN's ionisation energy was 1.5 eV too small. Those tests were all without HSE06."}, "notes": ["X lies along the layer's a, and Y along its b.", "The layer's other figures leave out spin–orbit coupling.", "The shortest contact between the crystal's layers is Te–I.", "The layer was relaxed with about 14 Å of vacuum between its images, keeping its symmetry, and wasn't tested for distortions or unstable vibrations. Its cell is converged to about 0.3% by its stress, with any steps made between relaxations in fixed cells.", "The space group and the ground state are the bulk crystal's, as are the sizes of the errors in the later notes, though their warnings about the method hold for the layer too.", "The remaining notes are on the crystal's structure and ground state.", "The gap in r²SCAN+rVV10 is typically 20 to 30% too narrow, by our tests.", "With spin–orbit coupling a gap in r²SCAN+rVV10 is usually too narrow, so it needn't be nearer the real one than the gap without."], "caution": "Some of these results are doubtful; see the notes after them.", "values": {"exfoliation_energy_meV_per_Å2": 12.9, "exfoliation_energy_meV_per_atom": 70, "layer_band_gap_eV": 2.33, "layer_gap_is_direct": null, "layer_least_direct_gap_eV": 2.35, "layer_least_direct_gap_at": "Γ", "layer_band_gap_hse06_eV": 2.81, "layer_band_gap_with_spin_orbit_eV": 2.1, "layer_ionisation_energy_eV": 6.38, "layer_electron_affinity_eV": 4.05, "layer_magnetic_order": "none", "layer_thickness_between_outermost_nuclei_Å": 4.87, "layer_strain_when_freed_percent": {"least": -1.4, "greatest": 0.8}, "layer_spacing_in_the_crystal_Å": 7.19, "shortest_contact_between_layers_Å": 4.04}, "structure": {"free_layer": {"layer_group_in_its_standard_setting": "p2_1/b11", "cell": {"a": 7.802, "b": 8.296, "gamma": 90.0}, "columns": ["element", "x", "y", "height_Å"], "atoms": [["In", 0.1953, 0.3707, -0.267], ["In", 0.3047, 0.8707, -0.267], ["In", 0.6953, 0.1293, 0.267], ["In", 0.8047, 0.6293, 0.267], ["Te", 0.6381, 0.8531, -1.376], ["Te", 0.8619, 0.3531, -1.376], ["Te", 0.1381, 0.6469, 1.376], ["Te", 0.3619, 0.1469, 1.376], ["I", 0.1058, 0.9408, -2.436], ["I", 0.3942, 0.4408, -2.436], ["I", 0.6058, 0.5592, 2.436], ["I", 0.8942, 0.0592, 2.436]], "relaxed_in": "r²SCAN+rVV10"}, "bulk_crystal": {"cell": {"a": 8.061, "b": 7.739, "c": 8.412, "beta": 116.94}, "sites": [["In", "4e", 0.0327, 0.1957, 0.3874], ["Te", "4e", 0.1921, 0.6384, 0.9348], ["I", "4e", 0.3362, 0.1101, 0.1004]], "relaxed_in": "r²SCAN+rVV10", "starting_structure": "a measured one from the Crystallography Open Database"}}, "ground_state": {"method": "r²SCAN+rVV10", "program": "dft", "energy_above_hull_meV_per_atom": 0, "magnetic_order": "none"}, "notes_on_the_results": {"notes": ["The layer's gap comes out indirect, with its valence top at a point 0.3 of the way from Γ to Y and its conduction bottom at Γ, but by under 0.1 eV, too little for the method to settle.", "In HSE06, by the DFT code, at the same positions and without spin–orbit coupling, the layer's gap is 2.81 eV, direct or nearly so. The crystal's gap in HSE06 is 2.41 eV.", "In the DFT code's r²SCAN+rVV10, the layer's gap is 2.10 eV with spin–orbit coupling and 2.33 eV without."]}, "run_times": {"this_property": ["r²SCAN+rVV10 single point, 15 runs (12 atoms): from 19 s to 45 s (both of those: 36 k-points) on 4 vCPUs (AMD EPYC), summing to 6.5 min.", "r²SCAN+rVV10 single point (12 atoms, 36 k-points): 8 s on 16 vCPUs (AMD EPYC).", "r²SCAN+rVV10 relaxation in a fixed cell, 4 runs (12 atoms, 9 k-points, cell with vacuum): from 13 s to 16 s (both of those: 5 steps) on 16 vCPUs (AMD EPYC), summing to 58 s.", "r²SCAN+rVV10 single point with band energies, 6 runs (12 atoms, cell with vacuum): from 13 s (9 k-points, bands at 10 k-points) to 34 s (8 k-points, bands at 54 k-points) on 16 vCPUs (AMD EPYC), summing to 2.1 min.", "HSE06 single point with band energies (12 atoms, 4 k-points, bands at 1 k-point, cell with vacuum): 29 s on 32 vCPUs (Intel Xeon).", "HSE06 single point (12 atoms, 3×3×3 k-mesh): 25 s on 16 vCPUs (AMD EPYC).", "r²SCAN+rVV10+SOC single point with band energies, 2 runs (12 atoms, 9 k-points, cell with vacuum): 57 s (with a search for the band edges over many further k-points) and 72 s (bands at 15 k-points) on 16 vCPUs (AMD EPYC).", "Together these used 2.2 vCPU-hours."]}}